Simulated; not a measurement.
{"material": "amorphous Sc₀.₆Sn₀.₄O₁.₇ on 4H-SiC", "family": "amorphous insulators on GaN and silicon carbide", "design": {"channel": "4H-SiC", "host": "Sc", "guest": "Sn", "share": 0.4, "nitrogen": 0}, "what": "one cell of amorphous Sc₀.₆Sn₀.₄O₁.₇", "formula": "Sc24Sn16O68", "method": "Quenched from the melt with the learned potential PET-MAD, which also gave the vibrations, and relaxed with its cell in r²SCAN (our DFT code). The gap with vibrations is from one snapshot, so its difference from the gap at rest is noisy. A gap is at Γ. It passes over one filled level for every 20 anions, and up to as many empty ones that are spread over fewer than ten atoms. The optical permittivity is from r²SCAN in VASP.", "check_against_measurements": {"summary": "Barriers for holes were compared with 18 photoemission values from three groups, mostly of simple oxides on GaN. A change of insulator within one group's values was 0.63 eV off, against 1.03 eV for predicting no change, but among the metal oxides alone it was hardly better than predicting no change. Barriers for electrons failed the same check (1.6 eV off, no better than no change), and oxynitrides, the interface's own dipole and the other properties are unchecked.", "properties": {"barrier for holes": {"bar": "missed, with an error in a change of 0.63 eV, where 0.5 was allowed and predicting no change gives 1.03", "least_change_taken_as_resolved": "0.65 eV"}}, "failed": {"barrier for electrons": "an error in a change of 1.63 eV, against a bar of 0.50 and 1.60 for predicting no change"}}, "known_limit": "Against 12 measured cases on GaN and SiC, ten of this method's conduction edges were within about 0.8 eV, as often high as low. MgO's was about 3 eV too low, and that of an oxide of Al and Ti 1.5 eV too high. So a change in the barrier for electrons between insulators was no better than predicting none.", "caveats": ["By our own rule, a cell is partly crystallised if its cations' strongest Bragg peak is over half a perfect crystal's. Glassy ones have 0.15 to 0.4 of it, and some lie between.", "The hybrid's gaps of these glasses can miss those of real films by about 2 eV either way. Silica's is 9.9 eV against a measured 8.9 (Afanas'ev and Stesmans, 2000), and MgO's barriers on GaN are 2.3 eV for holes and 0.1 for electrons, against a measured 1.2 and 2.8 (Supardan and colleagues, 2019)."], "quench_ps": 14.4, "partly_crystallised": false, "density_g_cm3": 4.761, "optical_permittivity_zz": 3.901, "gap_ev": {"r2scan": 2.924, "hse06": 3.95, "dielectric_dependent_pbe0": 4.756, "dielectric_dependent_pbe0_with_vibrations": 4.433}, "cations": {"Sc": {"anions_around": 5.875, "median_bond_angstrom": 2.116}, "Sn": {"anions_around": 5.625, "median_bond_angstrom": 2.054}}, "largest_force_left_ev_angstrom": 0.036, "structure_from_learned_potential": {"lattice_angstrom": [[11.266, 0.0, 0.0], [0.0, 11.266, 0.0], [0.0, 0.0, 11.266]], "sites_fractional": [["Sn", 0.3672, 0.8213, 0.3965], ["Sc", 0.7597, 0.3089, 0.1472], ["Sn", 0.8902, 0.5524, 0.3367], ["O", 0.5295, 0.0389, 0.9034], ["Sc", 0.7815, 0.7359, 0.1227], ["O", 0.3041, 0.4348, 0.122], ["Sc", 0.6945, 0.3641, 0.4554], ["Sn", 0.3556, 0.9938, 0.9032], ["O", 0.2024, 0.0339, 0.5179], ["O", 0.123, 0.2954, 0.1627], ["O", 0.0586, 0.8956, 0.6332], ["Sn", 0.5987, 0.8732, 0.65], ["O", 0.7483, 0.8186, 0.5521], ["O", 0.4145, 0.8835, 0.0286], ["O", 0.6193, 0.5399, 0.486], ["O", 0.5136, 0.8776, 0.4894], ["Sn", 0.7941, 0.0244, 0.168], ["O", 0.3953, 0.5596, 0.6448], ["Sc", 0.2556, 0.2536, 0.0517], ["Sn", 0.8151, 0.8339, 0.3894], ["Sc", 0.9828, 0.347, 0.5365], ["Sc", 0.411, 0.3421, 0.4493], ["O", 0.2228, 0.0964, 0.9763], ["O", 0.1042, 0.6373, 0.5879], ["Sn", 0.927, 0.5116, 0.0087], ["O", 0.3983, 0.9799, 0.3169], ["O", 0.0309, 0.4379, 0.3655], ["Sc", 0.5711, 0.2122, 0.9421], ["Sc", 0.8971, 0.8565, 0.7311], ["O", 0.0541, 0.1947, 0.66], ["O", 0.7551, 0.4344, 0.2908], ["O", 0.1066, 0.4218, 0.6594], ["O", 0.5507, 0.3235, 0.5743], ["O", 0.627, 0.3699, 0.0302], ["O", 0.533, 0.7048, 0.9199], ["Sn", 0.7362, 0.1553, 0.6231], ["O", 0.6779, 0.1744, 0.4496], ["Sc", 0.7794, 0.045, 0.8904], ["O", 0.7118, 0.8991, 0.7935], ["Sc", 0.5642, 0.04, 0.4182], ["Sn", 0.2797, 0.1011, 0.3728], ["O", 0.2199, 0.3461, 0.8992], ["O", 0.1872, 0.8124, 0.3298], ["O", 0.0995, 0.8556, 0.0699], ["O", 0.2919, 0.2709, 0.3248], ["Sn", 0.271, 0.5086, 0.9572], ["Sc", 0.0028, 0.5901, 0.7438], ["O", 0.8888, 0.8593, 0.218], ["O", 0.5792, 0.7021, 0.6785], ["O", 0.773, 0.6111, 0.9928], ["O", 0.5344, 0.5586, 0.1293], ["Sc", 0.5923, 0.871, 0.965], ["O", 0.8568, 0.6784, 0.6948], ["O", 0.0071, 0.7463, 0.8411], ["O", 0.5836, 0.0505, 0.6201], ["O", 0.4186, 0.8623, 0.7486], ["O", 0.7193, 0.1417, 0.0458], ["O", 0.9796, 0.9384, 0.4092], ["O", 0.0988, 0.5676, 0.9865], ["O", 0.9495, 0.7096, 0.4066], ["O", 0.1486, 0.0647, 0.2594], ["Sc", 0.0927, 0.7818, 0.4886], ["O", 0.9421, 0.9959, 0.8514], ["O", 0.6128, 0.7859, 0.1215], ["Sc", 0.2427, 0.9232, 0.6683], ["Sc", 0.4794, 0.3876, 0.1463], ["Sc", 0.6177, 0.5395, 0.9476], ["O", 0.5264, 0.3923, 0.3195], ["O", 0.7156, 0.1784, 0.7976], ["O", 0.8203, 0.3014, 0.5808], ["O", 0.9252, 0.6059, 0.1668], ["O", 0.4324, 0.2333, 0.0638], ["O", 0.2037, 0.8965, 0.8556], ["Sc", 0.0693, 0.0026, 0.9689], ["Sn", 0.4246, 0.6794, 0.7793], ["Sc", 0.4969, 0.4183, 0.7171], ["Sn", 0.0198, 0.062, 0.544], ["O", 0.9051, 0.3558, 0.0831], ["O", 0.7658, 0.9131, 0.0263], ["O", 0.9748, 0.0521, 0.1203], ["O", 0.2447, 0.6384, 0.8118], ["O", 0.6499, 0.498, 0.7614], ["O", 0.7402, 0.683, 0.3054], ["O", 0.435, 0.5039, 0.8786], ["O", 0.7028, 0.9609, 0.3145], ["O", 0.2769, 0.7947, 0.5458], ["Sc", 0.1907, 0.4136, 0.2773], ["Sc", 0.1908, 0.2705, 0.7348], ["Sc", 0.4443, 0.1718, 0.6566], ["Sn", 0.235, 0.5217, 0.5855], ["O", 0.2864, 0.4811, 0.4231], ["O", 0.8577, 0.0263, 0.6151], ["O", 0.0183, 0.2019, 0.4277], ["O", 0.293, 0.6722, 0.0359], ["O", 0.4417, 0.6971, 0.3008], ["O", 0.4796, 0.2656, 0.8013], ["Sc", 0.4467, 0.7221, 0.1145], ["Sc", 0.5876, 0.5802, 0.314], ["O", 0.4234, 0.1537, 0.4712], ["O", 0.3222, 0.3232, 0.6241], ["Sc", 0.0079, 0.1956, 0.2448], ["Sn", 0.7203, 0.5965, 0.6227], ["Sn", 0.0645, 0.9074, 0.2377], ["Sn", 0.1531, 0.741, 0.9425], ["O", 0.8287, 0.1802, 0.2509], ["O", 0.8465, 0.5011, 0.5106], ["O", 0.3086, 0.0841, 0.7414], ["O", 0.9269, 0.4721, 0.8391]]}, "structure_after_r2scan": {"lattice_angstrom": [[11.243, 0.253, 0.043], [0.253, 11.498, 0.049], [0.043, 0.049, 10.978]], "sites_fractional": [["Sn", 0.3706, 0.8275, 0.3941], ["Sc", 0.7573, 0.3106, 0.1479], ["Sn", 0.8933, 0.5554, 0.346], ["O", 0.526, 0.0389, 0.9099], ["Sc", 0.7844, 0.737, 0.1238], ["O", 0.2988, 0.436, 0.1233], ["Sc", 0.6844, 0.3571, 0.4452], ["Sn", 0.3537, 0.9949, 0.9032], ["O", 0.2017, 0.0316, 0.5127], ["O", 0.1211, 0.2997, 0.1617], ["O", 0.0605, 0.8973, 0.6311], ["Sn", 0.6015, 0.8713, 0.6476], ["O", 0.7613, 0.8376, 0.5567], ["O", 0.4101, 0.8802, 0.0287], ["O", 0.6271, 0.5313, 0.4885], ["O", 0.5164, 0.8791, 0.4857], ["Sn", 0.7948, 0.0266, 0.168], ["O", 0.3978, 0.5548, 0.6431], ["Sc", 0.2574, 0.255, 0.0538], ["Sn", 0.823, 0.8364, 0.389], ["Sc", 0.9812, 0.3449, 0.5408], ["Sc", 0.4083, 0.3353, 0.4488], ["O", 0.2201, 0.1047, 0.9706], ["O", 0.1128, 0.6378, 0.5939], ["Sn", 0.9306, 0.5049, 0.0133], ["O", 0.3984, 0.9836, 0.3131], ["O", 0.03, 0.4346, 0.3724], ["Sc", 0.5668, 0.2101, 0.9481], ["Sc", 0.8946, 0.8541, 0.7256], ["O", 0.0565, 0.1965, 0.6605], ["O", 0.7589, 0.4416, 0.292], ["O", 0.1033, 0.4223, 0.6629], ["O", 0.5489, 0.3153, 0.579], ["O", 0.6226, 0.3666, 0.0313], ["O", 0.5301, 0.7007, 0.9179], ["Sn", 0.7305, 0.1577, 0.6146], ["O", 0.6674, 0.1735, 0.4396], ["Sc", 0.7697, 0.0407, 0.8866], ["O", 0.7072, 0.8951, 0.796], ["Sc", 0.5607, 0.0393, 0.4144], ["Sn", 0.2768, 0.1055, 0.3685], ["O", 0.2226, 0.3526, 0.8998], ["O", 0.193, 0.8171, 0.3273], ["O", 0.1017, 0.8625, 0.0649], ["O", 0.2941, 0.2711, 0.3187], ["Sn", 0.2701, 0.5126, 0.9563], ["Sc", 0.9995, 0.5874, 0.7475], ["O", 0.8943, 0.8582, 0.2138], ["O", 0.5836, 0.7009, 0.6674], ["O", 0.7722, 0.6032, 0.0052], ["O", 0.5312, 0.5551, 0.133], ["Sc", 0.5893, 0.8665, 0.9636], ["O", 0.8479, 0.6784, 0.7036], ["O", 0.0069, 0.7502, 0.8348], ["O", 0.5856, 0.047, 0.6158], ["O", 0.4252, 0.8636, 0.7484], ["O", 0.7203, 0.1435, 0.0441], ["O", 0.981, 0.9426, 0.4052], ["O", 0.094, 0.5704, 0.9614], ["O", 0.9567, 0.7105, 0.4101], ["O", 0.1506, 0.0683, 0.2505], ["Sc", 0.1, 0.7799, 0.4909], ["O", 0.9349, 0.9904, 0.8518], ["O", 0.6126, 0.7734, 0.1186], ["Sc", 0.2457, 0.9261, 0.6659], ["Sc", 0.4746, 0.3893, 0.1495], ["Sc", 0.6174, 0.5373, 0.9549], ["O", 0.5317, 0.3874, 0.3227], ["O", 0.7032, 0.1766, 0.7927], ["O", 0.8136, 0.2995, 0.5685], ["O", 0.938, 0.599, 0.1711], ["O", 0.4341, 0.2337, 0.0761], ["O", 0.2033, 0.9024, 0.8533], ["Sc", 0.0683, 0.0083, 0.9608], ["Sn", 0.4296, 0.6807, 0.7691], ["Sc", 0.4948, 0.4138, 0.7245], ["Sn", 0.0204, 0.0643, 0.5429], ["O", 0.9064, 0.3498, 0.0861], ["O", 0.7554, 0.9156, 0.0304], ["O", 0.9724, 0.053, 0.1185], ["O", 0.2555, 0.6495, 0.8104], ["O", 0.647, 0.4923, 0.7672], ["O", 0.746, 0.685, 0.3119], ["O", 0.4365, 0.5009, 0.8864], ["O", 0.7042, 0.9608, 0.313], ["O", 0.2835, 0.7952, 0.5481], ["Sc", 0.1853, 0.4143, 0.2772], ["Sc", 0.1902, 0.2709, 0.7394], ["Sc", 0.4496, 0.1688, 0.6619], ["Sn", 0.2368, 0.5122, 0.589], ["O", 0.2855, 0.4767, 0.4201], ["O", 0.8603, 0.0359, 0.6159], ["O", 0.0206, 0.2021, 0.4239], ["O", 0.2829, 0.6699, 0.0446], ["O", 0.4471, 0.7003, 0.3022], ["O", 0.467, 0.2646, 0.8091], ["Sc", 0.4422, 0.7185, 0.1112], ["Sc", 0.5956, 0.5816, 0.3137], ["O", 0.4169, 0.1526, 0.4743], ["O", 0.3193, 0.3304, 0.6255], ["Sc", 0.0043, 0.1996, 0.2376], ["Sn", 0.7246, 0.5828, 0.6318], ["Sn", 0.0676, 0.9149, 0.2359], ["Sn", 0.1527, 0.7459, 0.9369], ["O", 0.8254, 0.1803, 0.2523], ["O", 0.8638, 0.5085, 0.5279], ["O", 0.3108, 0.0837, 0.7372], ["O", 0.9206, 0.4692, 0.8397]]}, "run_times": ["r²SCAN and HSE06 on the channel's crystal in our DFT code (8 atoms): 8 s on 16 vCPUs (Intel Xeon).", "melt, quench and vibrations of the glass with PET-MAD, 6 runs (108 atoms): 2,103 to 2,204 s each on 4 vCPUs (AMD EPYC).", "r²SCAN relaxation of the glass in our DFT code, 6 runs (108 atoms): 97 to 537 s each on 16 vCPUs (AMD EPYC).", "levels of the glass in our DFT code, once with HSE06 and twice with dielectric-dependent PBE0, 6 runs (108 atoms): 332 to 601 s each on 16 vCPUs (AMD EPYC, Intel Xeon).", "melt and quench of the insulator on the channel with PET-MAD, 10 runs (280 atoms): 701 to 1,412 s each on 16 vCPUs (AMD EPYC, Intel Xeon).", "r²SCAN relaxation of the stack in our DFT code, 10 runs (376 atoms): 295 to 664 s each on 16 vCPUs (AMD EPYC, Intel Xeon)."]}